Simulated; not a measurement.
{"formula": "La2Pt4SbAs3", "space_group": "P-4m2", "property": "Mössbauer parameters", "of": {"nucleus": "121Sb"}, "method": {"name": "r²SCAN", "program": "dft", "known_error": "In our tests its isomer shifts missed 16 measured ones by 0.5 mm/s on average, and its quadrupole couplings missed 83 measured ones of various elements, three of them Sb's, by 10% in the median."}, "notes": ["The parameters are for atoms at rest. Velocities are for the γ ray of 37.13 keV. The coupling is eQVzz, for the ground level's tabulated quadrupole moment Q of −543 mb (Stone, IAEA, INDC(NDS)-0833, 2021).", "The isomer shift is against InSb, from the density at the nucleus by a straight line that is fitted to the measured shifts of 16 sites. In our tests that line put InSb itself at +0.47 mm/s, and not at zero. How well it ranks similar crystals hasn't been tested.", "Spin–orbit coupling is left out, which can move the gradients at and beside Pt and Sb. In our tests it moved some heavy elements' by next to nothing, and Bi's in Bi₂Se₃ by over half."], "structure": {"cell": {"a": 4.539, "c": 10.037}, "sites": [["La", "2g", 0, 0.5, 0.2364], ["Pt", "1a", 0, 0, 0], ["Pt", "1b", 0.5, 0.5, 0], ["Pt", "2g", 0, 0.5, 0.6298], ["Sb", "1c", 0.5, 0.5, 0.5], ["As", "1d", 0, 0, 0.5], ["As", "2g", 0, 0.5, 0.875]], "relaxed_in": "r²SCAN", "starting_structure": "a calculated one from the Alexandria database"}, "values": {"sites": {"Sb": {"isomer_shift_mm_per_s": 0.31, "quadrupole_coupling_mm_per_s": 5.47, "Vzz_1e21_V_per_m2": -12.5, "asymmetry": 0, "Vzz_axis": "along c"}}}, "ground_state": {"method": "r²SCAN", "program": "dft", "energy_above_hull_meV_per_atom": 116, "magnetic_order": "none"}, "notes_on_the_results": {"notes": ["By Löwdin's projections, Sb's valence shell holds 1.61 s and 3.36 p electrons, of which the p orbital along the axis of Vzz holds 1.23 electrons, and the two across it 1.07 each on average. These counts move charge from anions to cations, so they compare only between sites with like neighbours, and to about 0.03 electron. In our tests an imbalance of under 0.2 electron followed the gradient poorly. In a few test crystals an s electron was worth about −19 mm/s of shift, and a p electron +1."]}, "run_times": {"this_property": ["r²SCAN single point with electric field gradients, 2 runs (10 atoms): 33 s (968 k-points) and 59 s (1,960 k-points) on 16 vCPUs (Intel Xeon).", "r²SCAN single point (10 atoms, 432 k-points): 77 s on 4 vCPUs (Intel Xeon).", "Together these used 30 vCPU-minutes."]}}